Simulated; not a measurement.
{"formula": "C13H8BrNOS", "space_group": "P2_1", "property": "orbital make-up of the electronic states", "method": {"name": "r²SCAN+rVV10, with Löwdin's projections of the states", "program": "our DFT code", "known_error": "In our tests on 61 crystals, our DFT code and VASP agreed within 0.05 eV on a centre and 1 point on a share nine times in ten, but another choice of orbitals often changes a share by 10 to 60% of itself, and typically moves a centre by 0.1 eV, or by 0.3 for an early metal's d and 0.7 for a metal's p."}, "notes": ["Our DFT code projects the states on free atoms' orbitals, made orthogonal by Löwdin's method, and our own script averages over energy, so counts and shares are approximate.", "A shell's centre is the mean energy of the middle 80% of its filled states, over all its element's atoms, and its marks are the means around their 10% and 90% points. Its count includes its share of the bonds, so a formally empty shell has one too.", "Energies are from the valence-band top, and states are counted down to −12 eV. A shell may have gaps between its marks, so its centre is a mean and needn't be a level. Weight in a distant band can pull a mark far out, and the centre too.", "The shares of the highest filled and the lowest empty state are means over any states that are degenerate with them. Those within 0.3 eV can differ, since a flatter band nearby can outweigh that state.", "The rest of the states lies in shells that aren't named, such as most elements' outer s, or in no orbital, as between the atoms.", "These states are calculated without spin–orbit coupling, which would split Br 4p.", "The remaining notes are on the crystal's structure and ground state.", "In a crystal of molecules, the gap in r²SCAN+rVV10 was typically 35 to 45% narrower than by G₀W₀ in our tests."], "caution": "Some of these results are doubtful; see the notes after them.", "structure": {"cell": {"a": 7.44, "b": 3.908, "c": 19.058, "beta": 94.67}, "sites": [["C", "2a", 0.021, 0.02, 0.0945], ["C", "2a", 0.0473, 0.3678, 0.3557], ["C", "2a", 0.0573, 0.2064, 0.421], ["C", "2a", 0.0781, 0.3665, 0.7713], ["C", "2a", 0.0996, 0.809, 0.2126], ["C", "2a", 0.1472, 0.887, 0.1447], ["C", "2a", 0.1541, 0.5751, 0.8875], ["C", "2a", 0.2056, 0.5, 0.8209], ["C", "2a", 0.2049, 0.4945, 0.3303], ["C", "2a", 0.2216, 0.1629, 0.4606], ["C", "2a", 0.2379, 0.6905, 0.2662], ["C", "2a", 0.3684, 0.4323, 0.3695], ["C", "2a", 0.3814, 0.2648, 0.4335], ["H", "2a", 0.0653, 0.6068, 0.5596], ["H", "2a", 0.0589, 0.0801, 0.0423], ["H", "2a", 0.082, 0.8879, 0.674], ["H", "2a", 0.1179, 0.3249, 0.7187], ["H", "2a", 0.2254, 0.0461, 0.5122], ["H", "2a", 0.2841, 0.8411, 0.1315], ["H", "2a", 0.3422, 0.5455, 0.8075], ["H", "2a", 0.5113, 0.2136, 0.4613], ["O", "2a", 0.3326, 0.3104, 0.6394], ["N", "2a", 0.4063, 0.769, 0.2594], ["S", "2a", 0.4528, 0.064, 0.6803], ["Br", "2a", 0.3296, 0.759, 0.9548]], "relaxed_in": "r²SCAN+rVV10", "starting_structure": "a measured one from the Crystallography Open Database"}, "values": {"filled_shells": {"C 2p": {"electrons_per_atom": 2.8, "centre_eV": -4.84, "lower_mark_eV": -9.6, "upper_mark_eV": -1.1}, "H 1s": {"electrons_per_atom": 0.7, "centre_eV": -5.86, "lower_mark_eV": -10.0, "upper_mark_eV": -3.3}, "O 2p": {"electrons_per_atom": 4.8, "centre_eV": -3.04, "lower_mark_eV": -6.3, "upper_mark_eV": -0.4}, "N 2p": {"electrons_per_atom": 3.5, "centre_eV": -3.25, "lower_mark_eV": -7.9, "upper_mark_eV": -0.9}, "S 3p": {"electrons_per_atom": 2.6, "centre_eV": -5.09, "lower_mark_eV": -8.7, "upper_mark_eV": -0.6}, "Br 4p": {"electrons_per_atom": 5.0, "centre_eV": -2.33, "lower_mark_eV": -5.5, "upper_mark_eV": -0.8}}, "shares_within_0.3_eV_of_the_valence_band_top_percent": {"C 2p": 33, "O 2p": 30, "S 3p": 15, "Br 4p": 7, "N 2p": 6, "H 1s": 1, "the rest": 9}, "shares_within_0.3_eV_of_the_conduction_band_bottom_percent": {"C 2p": 66, "N 2p": 18, "S 3p": 4, "O 2p": 3, "Br 4p": 1, "the rest": 7}, "shares_of_the_highest_filled_state_percent": {"O 2p": 34, "C 2p": 26, "S 3p": 17, "N 2p": 8, "Br 4p": 4, "the rest": 10}, "shares_of_the_lowest_empty_state_percent": {"C 2p": 65, "N 2p": 20, "S 3p": 3, "O 2p": 2, "Br 4p": 1, "H 1s": 1, "the rest": 7}}, "ground_state": {"method": "r²SCAN+rVV10", "program": "our DFT code", "energy_above_hull_meV_per_atom": 317, "magnetic_order": "none"}, "notes_on_the_results": {"notes": ["What a shell has below the lowest energy that is counted, as in the 2s bands of N, O and F, is left out, so its count can be short. That limit may run through a band here, so the marks and centres of H 1s may depend on it."]}, "run_times": {"this_property": ["Our DFT code, r²SCAN+rVV10 single point with density of states (50 atoms, 84 k-points, 336-point k-mesh for the density of states): 3.9 min on 16 vCPUs (Intel Xeon)."]}}